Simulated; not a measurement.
{"formula": "CsTlSnSe3", "space_group": "C2/m", "property": "spin–orbit splittings at the band edges", "method": {"name": "r²SCAN with spin–orbit coupling", "program": "dft", "known_error": "In our tests on 11 semiconductors with no atom heavier than tellurium, r²SCAN's split-off energies were typically 5% under the measured ones (in Carrier and Wei, arXiv:cond-mat/0403409), while its gaps are usually too narrow, and its spin splittings have had only one test against measurement (Sakano et al., arXiv:1205.3005)."}, "notes": ["The bands, and so the gap, were made self-consistent with spin–orbit coupling, with no atom moved.", "The crystal has an inversion, which with time reversal keeps every level twofold, so no band's spins are split.", "Coordinates of k are in the reciprocal axes of the conventional cell.", "The remaining notes are on the crystal's structure and ground state.", "The gap in r²SCAN+rVV10 is typically 20 to 30% too narrow, by our tests."], "structure": {"cell": {"a": 13.89, "b": 7.193, "c": 10.259, "beta": 124.8}, "sites": [["Cs", "4i", 0.1988, 0, 0.8346], ["Tl", "4i", 0.3983, 0, 0.6075], ["Sn", "4i", 0.1241, 0, 0.1986], ["Se", "4g", 0, 0.2649, 0], ["Se", "4i", 0.1186, 0, 0.4354], ["Se", "4i", 0.3264, 0, 0.2625]], "relaxed_in": "r²SCAN+rVV10", "starting_structure": "a calculated one, made by putting other elements into a structure from the Materials Project or the Crystallography Open Database and relaxing it with the learned potential PET-OMat"}, "values": {"r²SCAN_gap_without_the_coupling_eV": 1.8, "r²SCAN_gap_with_the_coupling_eV": 1.76, "valence_top_at": "near k = (0.47, 0.49, −0.17)", "conduction_bottom_at": "near k = (0.08, 0, 0.25)", "valence_spin_splitting_meV": 0, "valence_spin_splitting_coefficient_α_eV_Å": 0, "conduction_spin_splitting_meV": 0, "conduction_spin_splitting_coefficient_α_eV_Å": 0}, "ground_state": {"method": "r²SCAN+rVV10", "program": "dft", "energy_above_hull_meV_per_atom": 5, "magnetic_order": "none"}, "notes_on_the_results": {"notes": ["Without the coupling, neither edge is a threefold level that lies clear of the other bands, so no split-off energy is given."]}, "run_times": {"this_property": ["r²SCAN single point, 2 runs (12 atoms): 11 s (30 k-points) and 27 s (108 k-points) on 4 vCPUs (AMD EPYC).", "r²SCAN single point with band energies (12 atoms, 30 k-points, bands at 67 k-points): 13 s on 16 vCPUs (Intel Xeon).", "r²SCAN single point with band energies, 3 runs (12 atoms, 30 k-points): from 18 s (bands at 26 k-points) to 21 s (bands at 15 k-points) on 4 vCPUs (AMD EPYC), summing to 60 s.", "r²SCAN+SOC single point with band energies (12 atoms, 30 k-points, with a search for the band edges over many further k-points): 24 s on 16 vCPUs (Intel Xeon).", "Together these used 16 vCPU-minutes."]}}